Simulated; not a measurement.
{"formula": "ThHf2N4", "space_group": "Cmcm", "property": "Bader charges", "method": {"name": "r²SCAN, with Bader's analysis of the density", "program": "our DFT code", "known_error": "In our tests on over 100 crystals, our DFT code's and VASP's mean charges of an element differed by 0.01 e in the median, and by about 0.3 e at most, in perchlorates, where our DFT code's match a calculation with all the electrons."}, "notes": ["Sites are numbered by element in the order of the structure's list, and are given only where an element's atoms differ by 0.05 e or more.", "A Bader charge is not an oxidation state: in a salt it's usually smaller, and in an alloy it also counts how the atoms share the space.", "Our own script averages the atoms' charges, and gives any maximum of the density on a bond between two like atoms of a non-metal or metalloid to those atoms.", "Electrons between the atoms, as in an electride, count as an atom's unless the density has a maximum there.", "The values leave out spin–orbit coupling."], "caution": "The crystal's structure or ground state is in some doubt; see the notes after the results.", "values": {"mean_charges_e": {"Th": 2.42, "Hf": 2.39, "N": -1.8}, "charges_of_unlike_sites_e": {"N1": -1.84, "N2": -1.76, "N3": -1.8}, "mean_basin_volumes_Å3": {"Th": 17.3, "Hf": 10.6, "N": 13.6}}, "structure": {"cell": {"a": 3.259, "b": 10.634, "c": 10.735}, "sites": [["Th", "4c", 0, 0.1096, 0.25], ["Hf", "8f", 0, 0.3661, 0.067], ["N", "4a", 0, 0, 0], ["N", "4c", 0, 0.4514, 0.25], ["N", "8f", 0, 0.2666, 0.6119]], "relaxed_in": "r²SCAN", "starting_structure": "a calculated one from the Open Quantum Materials Database"}, "ground_state": {"method": "r²SCAN", "program": "our DFT code", "energy_above_hull_meV_per_atom": 0, "magnetic_order": "none"}, "notes_on_the_results": {"notes": ["The remaining notes are on the crystal's structure and ground state.", "The ground state's bands, in r²SCAN, touch or overlap only slightly, and that functional can close a real gap."]}, "run_times": {"this_property": ["Our DFT code, r²SCAN single point with Bader charges (14 atoms, 450 k-points): 20 s on 16 vCPUs (Intel Xeon)."]}}